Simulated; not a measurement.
{"formula": "WNi4Pt", "space_group": "F-43m", "property": "plasma frequency and Fermi velocity", "method": {"name": "r²SCAN", "program": "The DFT code and BoltzTraP2 26.3.1", "known_error": "In our tests on 28 metals, its plasma frequencies missed the measured ones by 13% in the median and were mostly too high, most of all in the magnets Fe and FeSn, at 1.7 and 2.6 times the measured."}, "notes": ["BoltzTraP2 interpolated the bands from 104 irreducible k-points. The sums over the Fermi surface are at 300 K, without spin–orbit coupling. The plasma frequency is Drude's, unscreened. All electrons are taken to have one mean free path λ, which isn't calculated. Correlations that make electrons heavier are left out.", "These are the figures of the magnetic order that is given, and can change much with that order."], "caution": "The crystal's structure or ground state is in some doubt; see the notes after the results.", "values": {"plasma_frequency_eV": 3.37, "rms_fermi_velocity_1e5_m_per_s": 2.64, "resistivity_times_mean_free_path_1e-16_ohm_m2": 12.1, "spin_polarisation_of_current_percent": 1}, "structure": {"cell": {"a": 6.569}, "sites": [["W", "4a", 0, 0, 0], ["Ni", "16e", 0.6251, 0.6251, 0.6251], ["Pt", "4c", 0.25, 0.25, 0.25]], "relaxed_in": "r²SCAN", "starting_structure": "a calculated one from the Alexandria database"}, "ground_state": {"method": "r²SCAN", "program": "dft", "energy_above_hull_meV_per_atom": 22, "magnetic_order": "ferromagnetic"}, "notes_on_the_results": {"notes": ["The mean plasma frequency is 2.40 eV for the majority spin and 2.37 eV for the minority spin, which add in squares. In these sums the two spins have 0.41 and 0.33 states per eV and atom, with root-mean-square velocities of 2.52 and 2.78 × 10⁵ m/s. With one relaxation time, the current's spin polarisation is 1%, in favour of the majority spin.", "The remaining notes are on the crystal's structure and ground state.", "DFT often gives a metal weak moments that the real one lacks, so this one's may not be real."]}, "run_times": {"this_property": ["r²SCAN single point with band energies, 2 runs (6 atoms, 12×12×12 k-mesh, spin-polarised): 26 s (bands at 45 k-points) and 32 s (bands at 104 k-points) on 4 vCPUs (AMD EPYC).", "r²SCAN single point with band energies (6 atoms, 12×12×12 k-mesh, bands at 320 k-points, spin-polarised): 22 s on 16 vCPUs (AMD EPYC).", "BoltzTraP2, band interpolation and Boltzmann transport, 2 runs (6 atoms, 11 bands): 6 s (45 irreducible k-points) and 6 s (104 irreducible k-points) on 4 vCPUs (AMD EPYC).", "Together these used 11 vCPU-minutes."]}}